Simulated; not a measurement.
{"formula": "TiV3(PO4)6", "space_group": "R3", "property": "orbital make-up of the electronic states", "method": {"name": "r²SCAN+U (U = 1.4 eV on Ti and 1 eV on V), with Löwdin's projections of the states", "program": "our DFT code", "known_error": "In our tests on eleven compounds of Cr to Ni, VASP's U, which acts on other orbitals than our DFT code's, gave the d states 1 to 9 points more of the valence edge, in one made the lowest empty state another band's, and moved the d states' centre up by up to 0.4 eV and the anion's p down by up to 0.6 in the five where those were compared, while another choice of orbitals often changes a share by 10 to 60% of itself."}, "notes": ["Our DFT code projects the states on free atoms' orbitals, made orthogonal by Löwdin's method, and our own script averages over energy, so counts and shares are approximate.", "A shell's centre is the mean energy of the middle 80% of its filled states, over all its element's atoms, and its marks are the means around their 10% and 90% points. Its count includes its share of the bonds, so a formally empty shell has one too.", "What a shell has below the lowest energy that is counted, as in the 2s bands of N, O and F, is left out, so its count can be short.", "Energies are from the valence-band top, and states are counted down to −12 eV. A shell may have gaps between its marks, so its centre is a mean and needn't be a level. Weight in a distant band can pull a mark far out, and the centre too.", "The U lowers the filled states of the shell that it acts on and raises the empty ones, so these figures depend on its size.", "The shares of the highest filled and the lowest empty state are means over any states that are degenerate with them. Those within 0.3 eV can differ, since a flatter band nearby can outweigh that state.", "The rest of the states lies in shells that aren't named, such as most elements' outer s, or in no orbital, as between the atoms. Most metals' empty p shells aren't projected on, so their neighbours' counts and shares take in part of that weight.", "The remaining notes are on the crystal's structure and ground state.", "r²SCAN+U can choose the wrong magnetic order, or give one to a crystal that really has none.", "A U can give moments to a compound with one d electron that really has none, as it does the metal SrVO₃, and VO₂, whose ions really pair."], "caution": "The crystal's structure or ground state is in some doubt; see the notes after the results.", "values": {"filled_shells": {"Ti 3d": {"electrons_per_atom": 1.8, "centre_eV": -4.9, "lower_mark_eV": -8.0, "upper_mark_eV": -2.3}, "V 3d": {"electrons_per_atom": 2.8, "centre_eV": -4.9, "lower_mark_eV": -8.6, "upper_mark_eV": -1.4}, "P 3p": {"electrons_per_atom": 1.0, "centre_eV": -6.21, "lower_mark_eV": -7.6, "upper_mark_eV": -3.2}, "O 2p": {"electrons_per_atom": 4.9, "centre_eV": -3.98, "lower_mark_eV": -7.7, "upper_mark_eV": -1.5}}, "shares_within_0.3_eV_of_the_valence_band_top_percent": {"V 3d": 60, "O 2p": 35, "P 3p": 2, "the rest": 2}, "shares_within_0.3_eV_of_the_conduction_band_bottom_percent": {"V 3d": 72, "O 2p": 22, "P 3p": 2, "the rest": 3}, "shares_of_the_highest_filled_state_percent": {"V 3d": 60, "O 2p": 36, "P 3p": 1, "the rest": 2}, "shares_of_the_lowest_empty_state_percent": {"V 3d": 75, "O 2p": 18, "P 3p": 3, "Ti 3d": 1, "the rest": 3}, "other_spins_edge_below_the_valence_band_top_eV": 1.04, "other_spins_edge_above_the_conduction_band_bottom_eV": 0.08, "top_and_bottom_have_opposite_spins": false}, "structure": {"cell": {"a": 8.379, "c": 21.439}, "sites": [["Ti", "3a", 0, 0, 0.0004], ["V", "3a", 0, 0, 0.2209], ["V", "3a", 0, 0, 0.4986], ["V", "3a", 0, 0, 0.7181], ["P", "9b", 0.0024, 0.2827, 0.1097], ["P", "9b", 0.0576, 0.673, 0.277], ["O", "9b", -0.0018, 0.8183, 0.5503], ["O", "9b", 0.0604, 0.2107, 0.0544], ["O", "9b", 0.0589, 0.2103, 0.7681], ["O", "9b", 0.0035, 0.8235, 0.2692], ["O", "9b", 0.153, 0.4875, 0.1179], ["O", "9b", 0.1791, 0.7286, 0.6181], ["O", "9b", 0.1541, 0.4816, 0.8363], ["O", "9b", 0.1841, 0.7283, 0.3334]], "relaxed_in": "r²SCAN+U (U = 1.4 eV on Ti and 1 eV on V)", "starting_structure": "a calculated one from the Materials Project"}, "ground_state": {"method": "r²SCAN+U", "program": "our DFT code", "energy_above_hull_meV_per_atom": 29, "magnetic_order": "ferromagnetic", "kind_of_order_is_decided_in_this_method": false}, "notes_on_the_results": {"notes": ["The remaining notes are on the crystal's structure and ground state.", "The magnetic order is undecided, since the lowest states are too close to rank with confidence. The spins lie 8.4 Å or more apart and hardly couple, so they would be paramagnetic at all but the lowest temperatures.", "The electrons with a U may settle in several states, and this is the lowest that a search found in this cell."]}, "run_times": {"this_property": ["Our DFT code, r²SCAN+U single point with density of states (34 atoms, 5×5×5 k-mesh, 8×8×8 k-mesh for the density of states, spin-polarised): 6.0 min on 16 vCPUs (AMD EPYC)."]}}